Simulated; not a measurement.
{"formula": "Na3SnSi3O9F", "space_group": "C2/m", "property": "Seebeck coefficient against doping and temperature", "of": {"carriers": "electrons"}, "method": {"name": "Boltzmann equation at a constant relaxation time, on r²SCAN's bands with spin–orbit coupling", "program": "The DFT code and BoltzTraP2 26.3.1", "known_error": "In our only tests with gaps over 1 eV in r²SCAN, on three oxides and TiCoSb, whose gaps reach 2.2 eV, it fell short of all 14 measured coefficients, typically by a third."}, "notes": ["BoltzTraP2 interpolated the bands from 110 k-points that symmetry leaves distinct, and misses further points near the edges by about 2 meV.", "Each mass is that of one parabolic band with as many electrons and the same conductivity or Seebeck coefficient.", "The values without an axis are for grains of all orientations side by side. In so low a symmetry the axes are the conductivity's principal ones, which are found anew at each doping and temperature.", "While one sign of carrier conducts, the coefficient depends on how the relaxation time changes with energy, and not on its length. The second set of values has scattering in proportion to the density of states, which in doped crystals missed measurements by more, nearly always falling short, and sometimes had the wrong sign.", "The highest power factor is sought among the dopings of 10¹⁷ to 10²¹ per cm³ that give the coefficient the carriers' own sign, and leave the Fermi level within 0.5 eV of the gap.", "Doping only moves the Fermi level in the static crystal's bands, which is crude at 10²¹ per cm³. Phonon drag and polarons are left out, and whether the crystal can be so doped or so heated isn't calculated.", "The remaining notes are on the crystal's structure and ground state.", "The gap in r²SCAN is typically 20 to 30% too narrow, by our tests."], "caution": "Some of these results are doubtful; see the notes after them.", "values": {"net_doping_per_cm3": [1e+18, 1e+19, 1e+20, 1e+21], "seebeck_coefficient_microvolt_per_K": {"300 K": [-411, -219, -72, null], "600 K": [-501, -305, -130, null], "900 K": [-555, -358, -173, null]}, "seebeck_coefficient_with_scattering_by_density_of_states_microvolt_per_K": {"300 K": [-361, -175, -46, null], "600 K": [-451, -257, -90, null], "900 K": [-503, -307, -127, null]}, "seebeck_coefficient_by_axis_microvolt_per_K": {"best conducting": {"300 K": [-411, -220, -72, null], "600 K": [-502, -306, -131, null], "900 K": [-556, -359, -175, null]}, "second": {"300 K": [-411, -219, -72, null], "600 K": [-502, -306, -131, null], "900 K": [-556, -359, -175, null]}, "third": {"300 K": [-410, -218, -71, null], "600 K": [-499, -303, -127, null], "900 K": [-551, -354, -168, null]}}, "conductivity_over_relaxation_time_1e18_per_ohm_m_s": {"300 K": [0.053, 0.52, 5.0, null], "600 K": [0.051, 0.51, 4.9, null], "900 K": [0.049, 0.49, 4.7, null]}, "conductivity_over_relaxation_time_by_axis_1e18_per_ohm_m_s": {"best conducting": {"300 K": [0.056, 0.56, 5.4, null], "600 K": [0.055, 0.55, 5.3, null], "900 K": [0.053, 0.53, 5.2, null]}, "second": {"300 K": [0.051, 0.51, 4.9, null], "600 K": [0.05, 0.5, 4.8, null], "900 K": [0.048, 0.48, 4.7, null]}, "third": {"300 K": [0.05, 0.5, 4.7, null], "600 K": [0.048, 0.48, 4.6, null], "900 K": [0.046, 0.46, 4.4, null]}}, "fermi_level_above_the_conduction_band_bottom_eV": {"300 K": [-0.06, 0.01, 0.14, null], "600 K": [-0.17, -0.05, 0.12, null], "900 K": [-0.31, -0.12, 0.1, null]}, "conductivity_mass_in_electron_masses": {"300 K": [0.54, 0.54, 0.56, null], "600 K": [0.55, 0.56, 0.58, null], "900 K": [0.57, 0.58, 0.59, null]}, "seebeck_mass_in_electron_masses": {"300 K": [0.52, 0.53, 0.53, null], "600 K": [0.53, 0.53, 0.54, null], "900 K": [0.54, 0.54, 0.54, null]}, "highest_power_factor_over_relaxation_time_1e10_W_per_m_K2_s": {"300 K": 3.0, "600 K": 8.2, "900 K": 15}, "doping_at_that_power_factor_per_cm3": {"300 K": 3e+19, "600 K": 9e+19, "900 K": 2e+20}, "seebeck_coefficient_at_that_power_factor_microvolt_per_K": {"300 K": -130, "600 K": -135, "900 K": -138}, "gap_of_these_bands_eV": 4.85}, "structure": {"cell": {"a": 10.561, "b": 13.98, "c": 6.527, "beta": 111.78}, "sites": [["Na", "4i", 0.0112, 0, 0.7626], ["Na", "8j", 0.2423, 0.1356, 0.5796], ["Sn", "4g", 0, 0.2238, 0], ["Si", "4h", 0, 0.2856, 0.5], ["Si", "8j", 0.2023, 0.3895, 0.8986], ["O", "4i", 0.3421, 0, 0.0915], ["O", "8j", 0.051, 0.2227, 0.3387], ["O", "8j", 0.1287, 0.3539, 0.6405], ["O", "8j", 0.1347, 0.114, 0.0364], ["O", "8j", 0.1496, 0.3245, 0.0549], ["F", "4i", 0.1491, 0, 0.5693]], "relaxed_in": "r²SCAN", "starting_structure": "a measured one from the Crystallography Open Database"}, "ground_state": {"method": "r²SCAN", "program": "dft", "energy_above_hull_meV_per_atom": 0, "magnetic_order": "none"}, "notes_on_the_results": {"notes": ["The bands have a gap of 4.85 eV, against a gap of 4.84 eV without spin–orbit coupling.", "Within 0.3 eV of their bottom, the conduction bands have minima at Γ (one valley).", "A null Seebeck coefficient at one doping is where the Fermi level would lie over 0.5 eV beyond the gap, which wasn't calculated."]}, "run_times": {"this_property": ["r²SCAN+SOC single point with band energies, 3 runs (34 atoms, 24 k-points): from 48 s (bands at 36 k-points) to 2.0 min (bands at 82 k-points) on 16 vCPUs (Intel Xeon), summing to 4.0 min.", "BoltzTraP2, band interpolation and Boltzmann transport (34 atoms, 22 bands, 110 irreducible k-points): 6 s on 4 vCPUs (AMD EPYC).", "BoltzTraP2, band interpolation and search for valleys (34 atoms, 22 bands, 110 irreducible k-points): 2 s on 4 vCPUs (AMD EPYC).", "Together these used 65 vCPU-minutes."]}}